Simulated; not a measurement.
{"formula": "LaVI5O16", "space_group": "P2_1/c", "property": "a calculation that gave no result", "of": "relaxed structure and ground state", "method": {"name": "r²SCAN", "program": "VASP 6.6.1", "in_general": "The crystal is relaxed with density functional theory in VASP, a plane-wave PAW code, using r²SCAN, a meta-GGA functional, with spin. DFT starts from a learned potential's guess (PET-MAD or PET-OMat) where that lies near the starting structure, and from the starting structure too where the guess goes far. A few collinear magnetic orders are tried wherever a moment survives, and the relaxation keeps the starting symmetry unless such an order lowers it. All this is at 0 K, for perfectly ordered crystals, without zero-point energy, spin–orbit coupling, a Hubbard U or long-range dispersion forces. VASP gives the energies, forces and stresses, and our own optimiser moves the atoms and the cell, with the stress corrected for the finite cutoff."}, "notes": ["Its times may leave out other runs that it had begun."], "structure": {"relaxed_in": null, "starting_structure": "a measured one from the Crystallography Open Database", "before_relaxation": {"space_group": "P2_1/c", "cell": {"a": 7.562, "b": 18.102, "c": 12.624, "beta": 124.26}, "sites": [["La", "4e", 0.0119, 0.2338, 0.2602], ["V", "4e", 0.4961, 0.5013, 0.7682], ["I", "4e", 0.0297, 0.5051, 0.2408], ["I", "4e", 0.1288, 0.6293, 0.5518], ["I", "4e", 0.3129, 0.3264, 0.1024], ["I", "4e", 0.3457, 0.6629, 0.0658], ["I", "4e", 0.4579, 0.1247, 0.0631], ["O", "4e", 0.0091, 0.0928, 0.2105], ["O", "4e", 0.0487, 0.1763, 0.4525], ["O", "4e", 0.0943, 0.0515, 0.8741], ["O", "4e", 0.1725, 0.6612, 0.8931], ["O", "4e", 0.2021, 0.6964, 0.4763], ["O", "4e", 0.2177, 0.6822, 0.6935], ["O", "4e", 0.25, 0.1943, 0.9741], ["O", "4e", 0.267, 0.2214, 0.7094], ["O", "4e", 0.2819, 0.0786, 0.6346], ["O", "4e", 0.3116, 0.5223, 0.3], ["O", "4e", 0.318, 0.5646, 0.0859], ["O", "4e", 0.3306, 0.5186, 0.8061], ["O", "4e", 0.3479, 0.0881, 0.1507], ["O", "4e", 0.3518, 0.6863, 0.3128], ["O", "4e", 0.359, 0.57, 0.6107], ["O", "4e", 0.3959, 0.1667, 0.412]]}}, "notes_on_the_results": {"notes": ["It was stopped before it finished."]}, "run_times": {"this_calculation": ["The learned potential PET-OMat, first guess at the structure, which DFT may not use (92 atoms): 17 s on 4 vCPUs (Intel Xeon).", "VASP, r²SCAN single point, 6 runs (92 atoms, 4 k-points, light settings): from 28 min to 1.9 h (spin-polarised) on 16 vCPUs, summing to 5.6 h.", "VASP, r²SCAN single point, 2 runs (92 atoms, 18 k-points, spin-polarised): 1.9 to 2.4 h each on 32 vCPUs (AMD EPYC).", "The learned potential PET-OMat, finite-difference Hessian to precondition DFT's relaxation, 2 runs (92 atoms): 33 s each on 4 vCPUs (Intel Xeon).", "VASP, r²SCAN relaxation, 2 runs (92 atoms, 4 k-points, spin-polarised): 2.0 h (6 steps) and 6.0 h (8 steps) on 32 vCPUs (AMD EPYC).", "VASP, r²SCAN single point with band energies, unfinished (92 atoms, 18 k-points, spin-polarised): 10 h on 32 vCPUs (AMD EPYC).", "Together these used 806 vCPU-hours."]}}